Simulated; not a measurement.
{"formula": "Cr4Se3S3", "space_group": "R3", "property": "electric field gradients and quadrupole couplings", "method": {"name": "r²SCAN", "program": "dft", "known_error": "In our tests on 74 crystals, none a known magnet or with a U, 83 quadrupole couplings lay typically 10% from the measured ones, but small ones can be far off, and in four salts with nearly degenerate d orbitals Fe's Mössbauer splittings were mostly 1.6 to 3 times too large."}, "notes": ["The gradients are for atoms at rest. Vzz is the tensor's principal value of largest size. A coupling is the size of eQVzz/h, for the isotope's tabulated quadrupole moment Q (Stone, IAEA, INDC(NDS)-0833, 2021). A site's number counts its element's sites in the structure's order.", "The gradients are those of the magnetic state, whose order, uneven filling of the orbitals or slight distortion can give a site a gradient or an asymmetry that the structure's symmetry forbids. Where it makes a site's atoms differ, the largest is given. An NQR line leaves out the hyperfine field of that order, which would split it.", "The remaining notes are on the crystal's structure and ground state.", "r²SCAN can choose the wrong magnetic order, or give one to a crystal that really has none."], "caution": "The crystal's structure or ground state is in some doubt; see the notes after the results.", "structure": {"cell": {"a": 6.117, "c": 17.286}, "sites": [["Cr", "3a", 0, 0, -0.0104], ["Cr", "3a", 0, 0, 0.1542], ["Cr", "3a", 0, 0, 0.3385], ["Cr", "3a", 0, 0, 0.6667], ["Se", "9b", 0.0042, 0.6576, 0.9127], ["S", "9b", 0.0166, 0.345, 0.7394]], "relaxed_in": "r²SCAN", "starting_structure": "a calculated one from the Materials Project"}, "values": {"sites": {"Cr1": {"Vzz_1e21_V_per_m2": -0.049, "asymmetry": 0.0, "isotope": "53Cr", "quadrupole_coupling_size_MHz": 0.179, "highest_NQR_line_MHz": 0.089}, "Cr2": {"Vzz_1e21_V_per_m2": -1.3, "asymmetry": 0.0, "isotope": "53Cr", "quadrupole_coupling_size_MHz": 4.71, "highest_NQR_line_MHz": 2.35}, "Cr3": {"Vzz_1e21_V_per_m2": -0.041, "asymmetry": 0.0, "isotope": "53Cr", "quadrupole_coupling_size_MHz": 0.149, "highest_NQR_line_MHz": 0.075}, "Cr4": {"Vzz_1e21_V_per_m2": -0.38, "asymmetry": 0.0, "isotope": "53Cr", "quadrupole_coupling_size_MHz": 1.38, "highest_NQR_line_MHz": 0.692}, "Se": {"Vzz_1e21_V_per_m2": 7.47, "asymmetry": 0.36}, "S": {"Vzz_1e21_V_per_m2": 3.7, "asymmetry": 0.24, "Vzz_axis": "towards a neighbouring Cr", "isotope": "33S", "quadrupole_coupling_size_MHz": 6.21, "highest_NQR_line_MHz": 3.14}}}, "ground_state": {"method": "r²SCAN", "program": "dft", "energy_above_hull_meV_per_atom": 11, "magnetic_order": "antiferromagnetic"}, "notes_on_the_results": {"notes": ["By Löwdin's projections, S's p orbital along the axis of Vzz holds 1.52 electrons, and the two across it 1.60 each on average. These counts move charge from anions to cations, so they compare only between sites with like neighbours, and to about 0.03 electron. In our tests an imbalance of under 0.2 electron followed the gradient poorly.", "The remaining notes are on the crystal's structure and ground state.", "Against the structure on which the magnetic orders were first compared, the lowest one's relaxation shifts atoms by up to 0.06 Å.", "Without a U, the gap in r²SCAN of a compound with moments on an open d shell can be several times too narrow."]}, "run_times": {"this_property": ["r²SCAN single point with electric field gradients (20 atoms, 108 k-points, spin-polarised): 36 s on 16 vCPUs (AMD EPYC).", "r²SCAN single point (20 atoms, 108 k-points, spin-polarised): 42 s on 16 vCPUs (AMD EPYC).", "Together these used 21 vCPU-minutes."]}}